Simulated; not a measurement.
{"formula": "Ac2PH2Cl", "space_group": "P-3m1", "property": "spin–orbit splittings at the band edges", "method": {"name": "r²SCAN with spin–orbit coupling", "program": "dft", "known_error": "In our tests on 11 semiconductors with no atom heavier than tellurium, r²SCAN's split-off energies were typically 5% under the measured ones (in Carrier and Wei, arXiv:cond-mat/0403409), while its gaps are usually too narrow, and its spin splittings have had only one test against measurement (Sakano et al., arXiv:1205.3005)."}, "notes": ["The bands, and so the gap, were made self-consistent with spin–orbit coupling, with no atom moved.", "The crystal has an inversion, which with time reversal keeps every level twofold, so no band's spins are split.", "The remaining notes are on the crystal's structure and ground state.", "The gap in r²SCAN is typically 20 to 30% too narrow, by our tests."], "values": {"r²SCAN_gap_without_the_coupling_eV": 1.87, "r²SCAN_gap_with_the_coupling_eV": 1.86, "valence_top_at": "Γ", "conduction_bottom_at": "Γ", "valence_spin_splitting_meV": 0, "valence_spin_splitting_coefficient_α_eV_Å": 0, "conduction_spin_splitting_meV": 0, "conduction_spin_splitting_coefficient_α_eV_Å": 0}, "structure": {"cell": {"a": 4.288, "c": 8.049}, "sites": [["Ac", "2d", "1/3", "2/3", 0.2313], ["P", "1a", 0, 0, 0], ["H", "2d", "1/3", "2/3", 0.7256], ["Cl", "1b", 0, 0, 0.5]], "relaxed_in": "r²SCAN", "starting_structure": "a calculated one from the Alexandria database"}, "ground_state": {"method": "r²SCAN", "program": "dft", "energy_above_hull_meV_per_atom": 0, "magnetic_order": "none"}, "notes_on_the_results": {"notes": ["Without the coupling, neither edge is a threefold level that lies clear of the other bands, so no split-off energy is given."]}, "run_times": {"this_property": ["r²SCAN+SOC single point with band energies (6 atoms, 81 k-points, with a search for the band edges): 22 s on 16 vCPUs (Intel Xeon)."]}}